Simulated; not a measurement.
{"formula": "LaInO3", "space_group": "Pnma", "property": "relaxed structure and ground state", "method": {"name": "revPBE", "program": "dft", "in_general": "The crystal is relaxed with density functional theory in a plane-wave PAW code, using revPBE, a GGA functional, with spin. DFT starts from a learned potential's guess (PET-MAD or PET-OMat) where that lies near the starting structure, and from the starting structure too where the guess goes far. A few collinear magnetic orders are tried wherever a moment survives, and the relaxation keeps the starting symmetry unless such an order lowers it. All this is at 0 K, for perfectly ordered crystals, without zero-point energy, spin–orbit coupling, a Hubbard U or long-range dispersion forces."}, "values": {"volume_Å3_per_atom": 14.75, "density_g_per_cm3": 6.79, "formation_energy_eV_per_atom": -2.332, "band_gap_eV": 2.67, "least_direct_gap_eV": 2.67, "magnetic_order": "none"}, "structure": {"cell": {"a": 6.038, "b": 8.42, "c": 5.803}, "sites": [["La", "4c", 0.0545, 0.25, 0.4828], ["In", "4a", 0, 0, 0], ["O", "4c", 0.4491, 0.25, 0.6201], ["O", "8d", 0.1972, 0.5639, 0.6955]], "relaxed_in": "revPBE", "starting_structure": "a measured one from the Crystallography Open Database", "before_relaxation": {"space_group": "Pnma", "cell": {"a": 5.94, "b": 8.216, "c": 5.723}, "sites": [["La", "4c", 0.0551, 0.25, 0.4831], ["In", "4a", 0, 0, 0], ["O", "4c", 0.471, 0.25, 0.615], ["O", "8d", 0.209, 0.5623, 0.692]]}}, "measured": ["Measured at 295 K: a = 5.940 Å, b = 8.216 Å and c = 5.723 Å (Park et al., Acta Crystallographica C, 2003; COD 2013696). The relaxed volume is 5.6% larger. In the measured cell, the relaxed fractional coordinates put every atom within 0.14 Å of its measured place."], "notes_on_the_results": {"notes": ["Relaxed LaInO₃: space group Pnma, 20 atoms in the primitive cell, 14.75 Å³ per atom, 6.79 g/cm³", "Neighbours: La has 8 O at 2.39 to 3.04 Å [1 more O at 3.56 Å]. In has 6 O (2 at 2.20, 2 at 2.22 and 2 at 2.24 Å) [InO₆ octahedron, angles 87 to 93°]. O1 has 2 In at 2.24 Å and 2 La at 2.39 and 2.51 Å. O2 has 2 In at 2.20 and 2.22 Å and 3 La (1 at 2.42, 1 at 2.74 and 1 at 3.04 Å). The shortest La–In distance is 3.42 Å.", "Formation energy: −2.332 eV per atom, from double hcp La (space group P6_3/mmc), tetragonal In (space group I4/mmm) and O₂ molecules.", "Magnetism: no moments survive from a start with parallel spins.", "Band gap (revPBE): 2.67 eV, direct, at Γ."]}, "run_times": {"this_calculation": ["revPBE single point, 2 runs (20 atoms): 13 s (36 k-points, spin-polarised) and 15 s (144 k-points) on 4 vCPUs (AMD EPYC).", "revPBE relaxation (20 atoms, 36 k-points, 7 steps): 14 s on 4 vCPUs (AMD EPYC).", "revPBE single point with band energies (20 atoms, 36 k-points, bands at 72 k-points): 9 s on 16 vCPUs (AMD EPYC).", "revPBE single point with band energies (20 atoms, 36 k-points, bands at 4 k-points): 9 s on 4 vCPUs (AMD EPYC).", "Together these used 5.8 vCPU-minutes."]}}